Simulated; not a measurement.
{"material": "amorphous Mg₅₀Si₅₀ oxide", "nominal_atomic_percent": {"Mg": 20.0, "O": 60.0, "Si": 20.0}, "how_its_cells_were_made": "The learned potential PET-MAD-S 1.6 cooled 6 melts of about 100 atoms (starting temperature 3400 to 4100 K) at 75 to 89 K/ps, with its pressure corrected to DFT's, to 45% of their starting temperature, and then to 300 K in a few ps. VASP, in r²SCAN+rVV10 without spin, then relaxed each glass's atoms and volume at 0 K. Springs kept the hot anions from pairing. So fast a quench leaves more disorder than a real glass has, and the composition may really crystallise or unmix.", "cells": 6, "density": {"method": "The volume that VASP's r²SCAN+rVV10 gave after the learned potential's quench.", "known_error": "It was 4% from the measured density (root mean square) in 45 oxide glasses and dense films.", "g_per_cm3": 2.74}, "thermal_conductivity": {"method": "Calculated by the harmonic theory of Allen and Feldman, in r²SCAN+rVV10 without spin, by our plane-wave PAW DFT code. That relaxed each cell's atoms again at its volume, to 0.003 eV/Å, and found its force constants by perturbation theory, at 500 eV and Γ. They were interpolated to 4×4×4 wavevectors, with the long-ranged forces of the Born charges. A mode's diffusivity sums its couplings to the others by the heat flux, and we gave that sum's delta function a Gaussian's standard deviation of 1.4 meV, which is four spacings of the lower half of the modes. The modes have Bose–Einstein statistics, and the structure is frozen at every temperature. Anharmonicity, the long free paths of sound waves, any electrons' heat and a film's interfaces are left out.", "known_error": "It usually reads low, and it failed its check on films. For about 55 bulk oxide glasses at room temperature, it gave a median 0.8 of the measured value, and 0.65 to 1.1 for eight in ten. About a quarter of those were measured as diffusivities, which we multiplied by our own heat capacities. For 19 oxide and nitride films the median was 0.8 too, but that range was 0.5 to 1.6, and it predicted the changes between one laboratory's films no better than assuming none. In–Zn and In–Ga–Zn oxides read 0.45 to 0.75, and no oxide of Hf or Zr could be checked. Other temperatures are nearly unchecked, and the cold values can be much lower still, as Si₃N₄'s was at 100 K.", "numerical_tests": "In tests on three to fourteen oxide cells each, other k-points, a higher cutoff or HSE06 moved the value at 300 K by under 2%. Twice the atoms moved Al₂O₃'s by 2%, and SiO₂'s by −1 ± 8%. VASP's force constants, with our own sum, agreed within 3% in two cells.", "cautions": ["Some of these results are doubtful; see the notes after them."], "at_300_k_w_per_m_k": 1.07, "its_standard_error_over_the_cells": 0.02, "by_cell_at_300_k_w_per_m_k": {"1": 1.01, "2": 1.04, "3": 1.08, "4": 1.05, "5": 1.14, "6": 1.12}, "thermal_diffusivity_at_300_k_mm2_per_s": 0.485, "by_temperature_w_per_m_k": {"100 K": 0.507, "150 K": 0.734, "200 K": 0.889, "250 K": 0.996, "300 K": 1.07, "400 K": 1.17, "500 K": 1.23, "600 K": 1.26}, "notes_on_the_results": {"cautions": ["In cell 1, some interpolated modes away from Γ are imaginary, and are left out."]}}, "minimum_thermal_conductivity": {"method": "Cahill and Pohl's formula, for comparison, with the speeds of sound from Voigt's averages of VASP's r²SCAN+rVV10 elastic constants. For those a learned potential proposed how the ions follow a strain.", "known_error": "For about 75 oxides and nitrides, the value at 300 K was a median 1.0 times the measured one, and 0.7 to 1.6 for eight in ten. Such cells' Young's moduli average about a fifth under the measured ones, so the speeds are probably a tenth low.", "longitudinal_and_transverse_speeds_km_per_s": [6.47, 3.59], "at_300_k_w_per_m_k": 1.2, "at_high_temperature_w_per_m_k": 1.4}, "thermodynamics": {"method": "Our harmonic sums over the same r²SCAN+rVV10 modes of our DFT code, at constant volume.", "known_error": "They weren't checked against measurements. They leave out anharmonicity, expansion, the glass transition and the configurational entropy.", "heat_capacity_j_per_g_k": {"100 K": 0.277, "150 K": 0.454, "200 K": 0.599, "250 K": 0.715, "300 K": 0.807, "400 K": 0.939, "500 K": 1.02, "600 K": 1.08}, "vibrational_entropy_at_300_k_j_per_k_and_mole_of_atoms": 14.9, "zero_point_energy_mev_per_atom": 91.4}, "vibrations": {"method": "Our sums over the same harmonic r²SCAN+rVV10 modes and Allen–Feldman diffusivities of our DFT code, with the cells pooled. A participation ratio is 1 where all atoms share a mode's energy equally.", "known_error": "They weren't checked against measurements. In four cells of various glasses, VASP's wavenumbers agreed within about 5 cm⁻¹ (root mean square). So small a cell describes the lowest band poorly, and overstates a localised mode's participation ratio.", "columns": ["per cent of the modes", "their mean diffusivity in mm²/s", "per cent of the conductivity at 300 K", "their mean participation ratio at Γ", "per cent of the infrared intensity at Γ, by the Born charges of every cell"], "by_wavenumber_per_cm": {"0 to 100": [4.2, 1.027, 13.5, 0.44, 0.5], "100 to 200": [13.4, 0.679, 27.6, 0.49, 2.1], "200 to 300": [15.3, 0.551, 23.8, 0.45, 5.3], "300 to 400": [14.1, 0.443, 15.8, 0.46, 8.2], "400 to 500": [13.1, 0.364, 10.4, 0.46, 12.2], "500 to 600": [10.6, 0.266, 5.3, 0.38, 9.5], "600 to 700": [5.1, 0.157, 1.2, 0.22, 4.8], "700 to 800": [4.0, 0.093, 0.4, 0.16, 3.8], "800 to 900": [3.5, 0.069, 0.2, 0.09, 9.8], "900 to 1000": [7.4, 0.15, 0.8, 0.16, 21.9], "1000 to 1100": [6.5, 0.218, 0.8, 0.17, 16.5], "1100 to 1200": [2.7, 0.2, 0.2, 0.09, 5.3], "1200 to 1300": [0.1, 0.055, 0.0, 0.02, 0.2]}}, "dielectric_response": {"method": "Perturbation theory in r²SCAN+rVV10 by our DFT code, on a shifted 2×2×2 mesh, with the ions' part from the harmonic modes at Γ. One soft mode can dominate that part in a cell, so these are medians over every cell.", "known_error": "These weren't themselves checked against measurements. In 356 oxide cells both constants were a median 2% above those of a method in VASP, whose static constant erred by about 25% against measured oxides. That one was 1.6 to 1.8 times too high for five of nine films with much La or Zr, and only 0.4 to 0.6 of the four highest measured constants, those of Nb₂O₅, SrTa₂O₆, LaLuO₃ and a bismuth borate.", "electronic_dielectric_constant": 2.52, "static_dielectric_constant": 7.0, "mean_born_charges_e": {"Mg": 2.02, "O": -1.68, "Si": 3.02}}, "run_times": ["r²SCAN+rVV10 relaxation, perturbation theory with a field and Allen–Feldman sums in our DFT code, 6 runs (100 atoms): 354 to 451 s each on 16 vCPUs (AMD EPYC)."]}